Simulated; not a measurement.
{"formula": "LaYO3", "space_group": "Pnma", "property": "point defect", "of": {"defect": "Cl on O's site", "site": ["O", "8d", 0.1937, 0.569, 0.692]}, "method": {"name": "r²SCAN supercell at one k-point, searched from several starting structures in PBEsol, corrected for its size, and set against HSE06's band edges, with the energies of the states that are stable or nearly so from a larger supercell of 200 atoms", "program": "VASP 6.6.1, with our DFT code for the band edges and the permittivity, and pydefect 0.10.1 for the correction", "known_error": "Twenty donors' levels were 0.15 eV from measured ones on average, but the seven deeper than 0.1 eV were 0.4 off and the worst 1.4; formation energies were 0.5 eV off for Schottky and Frenkel pairs, nearly all in halides, and a like calculation of neutral oxygen vacancies was 0.8 eV off; those tests had no larger supercell."}, "notes": ["A charge more negative than −1 would be unusual for this defect, and isn't counted. Its last electrons may be trapped on the host's atoms beside it. Whether a charge more negative than −1 is stable isn't known, since that turns on an energy that this method can't give.", "Only the nearest neighbours are listed, so longer bonds may be left out. An element's sites are numbered in the order in which the structure lists them. HSE06 often makes so wide a gap too narrow, by a few tenths of an eV or, in the widest, by over 2 eV, so levels may lie further from one edge or both than is given, and one just inside the true gap may be missed. The edges' error also passes into the formation energies of charged states, and of those with a shallow or localised carrier.", "The remaining notes are on the crystal's structure and ground state.", "The gap in r²SCAN is typically 20 to 30% too narrow, by our tests."], "caution": "Some of these results are doubtful; see the notes after them.", "structure": {"cell": {"a": 6.089, "b": 8.526, "c": 5.884}, "sites": [["La", "4c", 0.049, 0.25, 0.4843], ["Y", "4a", 0, 0, 0], ["O", "4c", 0.4405, 0.25, 0.6296], ["O", "8d", 0.1937, 0.569, 0.692]], "relaxed_in": "r²SCAN", "starting_structure": "a calculated one from the Materials Project"}, "values": {"host_band_gap_eV": 6.31, "stable_charges": null, "transition_levels": [{"charges": "+1/0", "above_valence_band_eV": null, "below_conduction_band_eV": null}, {"charges": "0/-1", "above_valence_band_eV": null, "below_conduction_band_eV": null}], "formation_energy_with_fermi_level_at_valence_band_top_eV": {"+1": -2.48, "0": null, "-1": 8.26}, "formation_energy_with_fermi_level_in_mid_gap_eV": 0.68, "growth_for_these_energies": {"favours_the_defect": "most", "chemical_potentials_from_elements_at_0_K_eV": {"Cl": -4.39, "O": -6.14}, "in_equilibrium_with": ["the phases into which the crystal would decompose, in its place", "elemental La", "solid La₂O₃ from the Materials Project", "solid LaOCl from the Materials Project"]}, "unpaired_electrons": {"+1": 0, "0": 1, "-1": 0}}, "ground_state": {"method": "r²SCAN", "program": "our DFT code", "energy_above_hull_meV_per_atom": 16, "magnetic_order": "none"}, "notes_on_the_results": {"notes": ["Charges from +1 to −3 were calculated, in a supercell of 80 atoms whose images lie 11.8 Å apart. There, at one mean-value k-point, away from Γ, VASP relaxed 39 defect structures with PBEsol, and then, with r²SCAN, the best at each charge that the defect held. A relaxation stops, often at its first step in the second functional, once it is predicted to gain under 4 meV more in the first or 8 meV in the second, and that gain is counted. One that runs out of steps may have up to 50 meV left. The size correction (after Kumagai and Oba) uses a static permittivity of 29 to 58 by axis. Each of two sites of O had its own search through the charges. The numbers here are for the site O2, on which the defect costs least in r²SCAN, to within 0.05 eV, at a charge of 0.", "Aligned by the mean electrostatic potential, HSE06's valence-band top lies 0.73 eV below r²SCAN's, and its conduction-band bottom 0.56 eV above r²SCAN's, whose gap is 5.02 eV with the supercell's settings. Unless it is said below, a deep level stays put while those edges move, so its depth changes by that edge's shift.", "With r²SCAN, VASP also relaxed the states that are stable or nearly so in a larger supercell, of 200 atoms whose images lie 15.8 Å apart, and corrected them likewise. That changed their energies by −0.10 eV at +1, +0.04 eV at 0, +0.05 eV at −1, +0.09 eV at −2 and +0.12 eV at −3. The results include those changes, while the structures, the relaxation that follows a capture and the energy of any state that wasn't run there are the first cell's. Counting from the valence-band top, the first cell alone gave (+1/0) at 5.12 eV; (0/−1) at 5.47 eV; (−1/−3) at 5.52 eV. Not all of that is settled. A still larger cell might move (+1/0) and the formation energy by up to as much again, either way.", "Not every state passed its checks in the larger supercell: at a charge of 0, not every run there finished and came to rest (in the form with the electron trapped). So that cell gives no settled energy at a charge of 0. Any figure for a trapped electron that failed has the first cell's binding, and is only rough. That leaves the list of stable charges and the levels (+1/0), (0/−1) and (−1/−3) unsettled.", "The structure changes from the first supercell to the larger, by about 0.4 Å at a charge of +1, 0.3 Å at a charge of 0, 0.4 Å at a charge of −1, 0.5 Å at a charge of −2 and 0.5 Å at a charge of −3. So the energy at such a charge is that of the new form, while any structure that is described for it is the first cell's, which a larger crystal may not have.", "At a charge of +1, it has 2 Y at 2.56 to 2.60 Å, 3 La at 2.75 to 3.10 Å and 1 O at 3.10 Å, where O had 2 Y at 2.25 Å, 3 La at 2.38 to 3.11 Å and 1 O at 3.12 Å. At a charge of 0, with one unpaired electron and 79% of the atoms' spin on one La and two Y, it has 2 Y at 2.62 Å, 3 La at 2.77 to 3.04 Å and 4 O at 3.06 to 3.12 Å, where O had 2 Y at 2.25 Å, 3 La at 2.38 to 3.11 Å and 4 O at 3.12 to 3.24 Å, and one O atom has moved 0.9 Å off its site. At a charge of −1, it has 2 Y at 2.57 Å and 3 La at 2.75 to 3.14 Å, where O had 2 Y at 2.25 Å and 3 La at 2.38 to 3.11 Å, and one O atom has moved 1.2 Å away from the defect's site. At a charge of −3, it has 2 Y at 2.53 to 2.55 Å and 3 La at 2.75 to 2.97 Å, where O had 2 Y at 2.25 Å and 3 La at 2.38 to 3.11 Å, and lies 0.3 Å off the site, and one O atom has moved 1.2 Å away from the defect's site.", "These energies put the crystal 16 meV per atom above its competing phases of other formulas, which is within the functional's error, so it is taken as level with them, which narrows the chemical potentials' range or fixes them.", "The following capture's numbers are only for information, and aren't settled, since the energy of one of its two charges isn't. At a charge of 0 the defect can capture a hole from the valence-band top, which frees 5.26 eV. The atoms then move, by 6.4 amu^½ Å in mass-weighted distance, and give 1.24 eV to phonons, so the emission peaks at 4.02 eV. Of that relaxation, 0.26 eV is the correction for the cell's size, mostly for the ions' polarisation beyond it. The motion and its forces are only those within the cell. By the forces that set off that motion, the phonons' mean energy is 43 meV. That makes the band 0.55 eV wide at half its height in the cold, and 0.66 eV at 300 K. The classical barrier to capture and the Huang–Rhys factor are too sensitive to the small forces that were left on the initial structure to be given. Any error in HSE06's gap passes into these energies. Stiff modes rule the phonons' mean energy, so a Huang–Rhys factor made from it would be a lower bound. The hole is taken from its band's edge, though by this method it first traps itself in this crystal, by 0.43 eV, which would lower the zero-phonon line by as much. In our tests in GaN, this method's emission peaks were 0.15 to 0.9 eV too low.", "Much of the conduction-band bottom lies on La, whose 4f levels r²SCAN misplaces, so the defect's levels are less sure than usual.", "The levels on the other site are only for information, and are from r²SCAN's energies in the first supercell, counted from HSE06's valence-band top. On O1 it costs 0.12 eV less in mid-gap, and has (+1/−1) at 5.48 eV.", "These numbers aren't settled, and are only for information. The charges that came out stable are +1, 0, −1 and −3. With the Fermi level at the valence-band top, the formation energy came out at 2.78 eV at a charge of 0, 13.84 eV at −2 and 19.37 eV at −3. Counted from the valence-band top, the runs put the level (+1/0) at 5.26 eV, the level (0/−1) at 5.48 eV and the level (−1/−3) at 5.56 eV.", "Cl₂ and O₂ are taken as no richer than at 1000 K and 1 bar, and all else is at 0 K. With the Fermi level less than 2.48 eV above the valence-band top its energy is below zero, so it would form until it had pushed the Fermi level back. The supercell's shape and volume were held, and the strain around this Cl reaches its images, so the formation energies may be too high or too low."]}, "run_times": {"this_property": ["Our DFT code, r²SCAN single point (20 atoms, 36 k-points): 6 s on 4 vCPUs (AMD EPYC 9R45).", "Our DFT code, HSE06 single point with band energies (20 atoms, 24 k-points, bands at 8 k-points): 1.9 min on 16 vCPUs (AMD EPYC).", "Our DFT code, r²SCAN single point with band energies (20 atoms, 64 k-points, bands at 4 k-points): 11 s on 4 vCPUs (AMD EPYC).", "Our DFT code, r²SCAN DFPT Γ-point phonons, permittivity and Born charges with their ground state (20 atoms, 36 k-points, further k-points of its own for the field's response): 5 s on one H100 GPU.", "pydefect, finite-size charge corrections, 59 runs: 2 to 5 s each on 4 vCPUs, summing to 2.5 min.", "Its runs, timed or not, include those on the perfect crystal, and any on an element, but not those behind its hull of competing phases."]}}